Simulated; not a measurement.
{"material": "amorphous SiO₂/largely crystalline HfO₂ with an oxide layer of 75% B and 25% P", "family": "dipole layers between amorphous silica and largely crystalline hafnia", "design": {"dopant": "P", "codopant": "B", "share": 75}, "added_cations_1e14_per_cm2": {"B": 5.44, "P": 1.81}, "method": "Learned potentials made this structure. NEP89 quenched the two films, and PET-MAD relaxed them, and then, with every mass set to 25 u, melted the middle of the stack at 5000 K, held it at 3200 K for 4.5 ps, cooled it to 1400 K in 9 ps and then to 100 K, and relaxed it. r²SCAN at 500 eV (PAW, Γ point, dipole correction) then relaxed it for up to 12 steps, towards 0.12 eV/Å. Atoms tagged 0 stayed where the potentials put them, and those tagged 2 moved as one body. The undoped stacks' and crystalline oxides' values were calculated beforehand in the DFT code, with the same PAW files. A threshold shift is the vacuum step of a blank, which is the same stack with a layer of HfO₂, less this stack's. In trials with P alone, no chain of bonds joined the silica to the hafnia in 3 of 16 cells. The shift of such a cell is that of two separate faces with the oxide between them, and not of a bonded gate stack.", "check_against_measurements": "This method missed its check: for six elements, differences between mean shifts were 0.32 V off, where 0.25 was allowed and predicting no change gives 0.44. That supports a large change's direction, and not its size. The other quantities are unchecked. No measured shift was compared for B. No measured shift was compared for P.", "limits": "There is no silicon channel, gate metal or fixed charge, and the layer was put at the interface by hand. The potentials have no explicit long-range electrostatics. PET-MAD's energies favour large dipoles more than r²SCAN's do, so it probably exaggerates differences between layers. The slab's free faces can set its gap. The melt's height is fixed by an assumed volume for each oxide, which the added thickness mostly repeats.", "note": "This is one small glass. Its step scatters from glass to glass by 0.6 to 1.2 V, depending on the layer, so only the mean of many is a prediction. A state's shares are as the DFT code divides it among the atoms, and another division would give other shares.", "zero_of_the_shifts": "The blank only adds HfO₂ to HfO₂, which should shift nothing, yet its vacuum step lies 0.26 ± 0.05 V from that of the stack with no layer, for an unknown cause. So the zero of these shifts is unsure by about that much, and those from the blank were mostly more negative than the measured ones.", "threshold_shift_of_all_cells_V": {"mean": -0.31, "standard_error": 0.099, "cells": 124, "mean_from_the_stack_with_no_layer": -0.061}, "r2SCAN": {"vacuum_step_hafnia_less_silica_eV": -1.111, "slab_gap_eV": 4.272, "highest_filled_state_shares": {"Si": 0.0, "O": 0.96, "Hf": 0.04, "B": 0.0, "P": 0.0}, "lowest_empty_state_shares": {"Si": 0.0, "O": 0.5, "Hf": 0.5, "B": 0.0, "P": 0.0}, "threshold_shift_V": -0.285, "largest_force_left_eV_per_angstrom": 0.109, "dopants": {"B": {"effective_coordination_number": 2.94, "oxygen_bond_angstrom": 1.374, "share_of_its_oxygens_on_Si": 0.12, "share_of_its_oxygens_on_Hf": 0.76}, "P": {"effective_coordination_number": 3.95, "oxygen_bond_angstrom": 1.535, "share_of_its_oxygens_on_Si": 0.12, "share_of_its_oxygens_on_Hf": 0.62}}, "Si_O_Si_bridges": 46, "oxygens_on_one_Si": 4, "O_O_bonds": 0}, "structure_from_the_learned_potentials": {"cell_angstrom": [10.5, 10.5, 29.0], "elements": "Si O O Si O O O O O O O O O O Si O O O O Si O Si O Si O O O Si O O Si O Si Si O O O O O Si O O Si Si Si Si Si O O O O O O Si Si O O O Si Si Si Si O O O O O O Si Si O O O O Hf O O Hf Hf O O Hf O O O O O Hf Hf O O Hf Hf O O Hf O O O O O Hf O O O Hf Hf Hf O O Hf O O O Hf O O O O O O O O Hf O Hf Hf Hf Hf O O O O O O O O Hf Hf Hf Hf O O O B O O O O O P P B O O O O B B O O B B O O O", "tags": "1001111100110100100000001010110110011001000101000001100100111100111110012212212222211111122211212111212122211212122211221122112121112212122211111111111111111111111111", "positions_angstrom": [[5.455, 5.293, 10.011], [6.033, 1.217, 6.323], [3.886, 8.082, 8.639], [2.991, 4.281, 12.002], [1.402, 0.723, 11.948], [8.575, 7.086, 15.398], [10.433, 9.14, 11.126], [6.678, 4.289, 10.299], [4.447, 2.524, 8.05], [1.002, 2.716, 5.286], [2.958, 5.107, 13.414], [8.009, 10.153, 10.256], [8.086, 0.843, 8.009], [1.676, 7.759, 9.883], [3.244, 1.565, 8.58], [6.092, 9.52, 7.855], [1.433, 4.273, 11.517], [9.304, 9.105, 8.058], [6.905, 5.936, 6.052], [1.547, 9.244, 5.89], [5.449, 5.414, 8.302], [9.769, 4.477, 8.519], [0.288, 3.91, 7.419], [2.596, 6.413, 6.013], [6.602, 0.039, 12.387], [10.462, 9.365, 5.611], [10.28, 0.687, 9.638], [6.982, 0.121, 7.026], [5.202, 8.34, 12.693], [4.048, 4.806, 10.811], [2.14, 1.703, 5.901], [9.16, 4.354, 11.58], [6.093, 6.986, 12.499], [4.805, 9.402, 8.826], [7.857, 9.764, 5.957], [8.894, 3.327, 9.242], [1.856, 8.398, 12.597], [8.753, 5.523, 7.829], [1.642, 5.239, 5.415], [2.908, 1.361, 11.648], [5.622, 3.816, 6.151], [9.032, 7.354, 5.994], [8.516, 5.862, 6.265], [7.841, 0.628, 11.55], [4.952, 2.414, 6.499], [0.031, 0.243, 11.192], [9.152, 8.893, 6.423], [4.192, 6.049, 5.994], [2.104, 0.169, 5.349], [2.278, 7.878, 5.308], [9.487, 4.816, 5.404], [2.82, 1.808, 10.091], [0.169, 6.584, 11.798], [5.515, 5.344, 6.666], [2.284, 7.912, 8.39], [5.358, 9.449, 10.319], [2.138, 6.531, 7.568], [2.01, 1.713, 7.537], [8.978, 10.414, 8.977], [0.978, 7.921, 11.345], [0.081, 5.096, 11.189], [8.067, 3.56, 10.622], [3.814, 0.082, 8.417], [1.738, 9.137, 7.494], [0.114, 5.293, 9.595], [9.34, 0.694, 12.208], [5.939, 6.604, 10.91], [3.983, 0.233, 11.998], [5.257, 9.753, 11.892], [0.465, 4.179, 5.829], [3.65, 2.209, 5.552], [0.538, 0.884, 14.911], [7.329, 10.177, 23.647], [2.081, 3.166, 23.664], [4.024, 6.152, 16.981], [2.081, 10.17, 23.652], [4.524, 6.663, 23.714], [8.951, 6.369, 17.346], [5.953, 3.166, 22.173], [9.768, 3.17, 23.71], [7.328, 3.173, 23.641], [0.708, 10.171, 22.181], [9.77, 6.673, 23.704], [7.391, 5.301, 17.558], [6.992, 2.421, 16.872], [0.843, 0.24, 19.976], [0.348, 3.234, 20.041], [4.201, 4.633, 19.853], [2.51, 7.989, 19.524], [2.081, 6.673, 23.663], [4.524, 3.161, 23.708], [0.71, 3.172, 22.19], [0.581, 5.119, 19.285], [1.47, 3.853, 14.897], [10.094, 4.921, 21.895], [0.864, 2.352, 16.035], [2.117, 8.418, 21.701], [1.42, 8.631, 18.051], [3.528, 9.845, 19.677], [2.85, 5.947, 18.941], [7.365, 8.42, 21.696], [7.31, 4.787, 19.514], [10.092, 8.422, 21.889], [4.044, 7.95, 17.926], [2.12, 4.923, 21.708], [8.623, 8.421, 23.278], [3.373, 1.413, 23.286], [4.728, 9.895, 17.976], [9.153, 5.665, 19.401], [7.367, 4.928, 21.692], [2.64, 1.235, 19.557], [4.524, 10.163, 23.711], [5.444, 6.369, 15.645], [9.77, 10.171, 23.704], [8.62, 1.421, 23.275], [7.364, 1.422, 21.689], [4.567, 4.329, 17.773], [5.791, 6.125, 19.93], [10.092, 1.424, 21.891], [4.837, 1.414, 21.89], [4.378, 1.364, 18.202], [5.679, 10.191, 16.174], [4.842, 4.917, 21.898], [3.373, 8.413, 23.286], [5.86, 3.44, 20.075], [1.098, 9.604, 14.026], [8.62, 4.921, 23.278], [5.033, 2.733, 16.648], [5.955, 10.167, 22.178], [1.335, 1.782, 17.964], [3.049, 3.106, 19.918], [0.883, 6.891, 20.132], [2.117, 1.426, 21.701], [4.841, 8.415, 21.896], [8.574, 8.113, 18.34], [7.33, 6.672, 23.657], [8.297, 2.899, 18.855], [0.711, 6.672, 22.186], [5.959, 6.667, 22.183], [3.376, 4.914, 23.291], [10.091, 1.611, 19.099], [2.669, 5.728, 15.685], [2.823, 10.101, 16.778], [9.463, 2.234, 17.001], [1.799, 9.084, 16.836], [5.245, 4.054, 15.13], [8.788, 0.032, 19.03], [9.594, 8.797, 13.873], [5.746, 5.677, 13.392], [3.287, 1.775, 15.821], [7.973, 9.502, 18.305], [8.331, 8.079, 14.257], [6.908, 9.757, 15.872], [7.964, 9.902, 16.777], [6.529, 9.528, 18.832], [7.544, 2.171, 11.229], [1.222, 8.626, 15.725], [5.494, 5.348, 14.722], [2.345, 4.878, 14.646], [0.155, 5.295, 17.383], [7.212, 9.103, 14.703], [8.177, 2.562, 17.514], [3.065, 0.436, 15.588], [7.653, 7.412, 13.006], [3.289, 2.725, 12.404], [2.932, 10.337, 14.418]]}, "structure_after_r2SCAN": {"cell_angstrom": [10.5, 10.5, 29.0], "elements": "Si O O Si O O O O O O O O O O Si O O O O Si O Si O Si O O O Si O O Si O Si Si O O O O O Si O O Si Si Si Si Si O O O O O O Si Si O O O Si Si Si Si O O O O O O Si Si O O O O Hf O O Hf Hf O O Hf O O O O O Hf Hf O O Hf Hf O O Hf O O O O O Hf O O O Hf Hf Hf O O Hf O O O Hf O O O O O O O O Hf O Hf Hf Hf Hf O O O O O O O O Hf Hf Hf Hf O O O B O O O O O P P B O O O O B B O O B B O O O", "tags": "1001111100110100100000001010110110011001000101000001100100111100111110012212212222211111122211212111212122211212122211221122112121112212122211111111111111111111111111", "positions_angstrom": [[5.501, 5.31, 9.976], [6.033, 1.217, 6.323], [3.886, 8.082, 8.639], [3.047, 4.283, 11.913], [1.419, 0.726, 11.932], [8.747, 7.043, 15.171], [10.468, 9.138, 11.131], [6.738, 4.333, 10.294], [4.447, 2.524, 8.05], [1.002, 2.716, 5.286], [3.086, 5.175, 13.274], [8.027, 10.154, 10.256], [8.086, 0.843, 8.009], [1.668, 7.745, 9.866], [3.244, 1.565, 8.58], [6.092, 9.52, 7.855], [1.479, 4.265, 11.46], [9.304, 9.105, 8.058], [6.905, 5.936, 6.052], [1.547, 9.244, 5.89], [5.449, 5.414, 8.302], [9.769, 4.477, 8.519], [0.288, 3.91, 7.419], [2.596, 6.413, 6.013], [6.602, 0.081, 12.37], [10.462, 9.365, 5.611], [10.294, 0.675, 9.624], [6.982, 0.121, 7.026], [5.278, 8.344, 12.65], [4.099, 4.798, 10.733], [2.14, 1.703, 5.901], [9.211, 4.337, 11.583], [6.208, 7.032, 12.373], [4.805, 9.402, 8.826], [7.857, 9.764, 5.957], [8.92, 3.313, 9.242], [1.954, 8.408, 12.534], [8.753, 5.523, 7.829], [1.642, 5.239, 5.415], [2.923, 1.372, 11.622], [5.622, 3.816, 6.151], [9.032, 7.354, 5.994], [8.516, 5.862, 6.265], [7.852, 0.647, 11.536], [4.952, 2.414, 6.499], [0.042, 0.24, 11.178], [9.152, 8.893, 6.423], [4.192, 6.049, 5.994], [2.104, 0.169, 5.349], [2.278, 7.878, 5.308], [9.487, 4.816, 5.404], [2.794, 1.828, 10.075], [0.228, 6.574, 11.809], [5.515, 5.344, 6.666], [2.284, 7.912, 8.39], [5.403, 9.447, 10.298], [2.138, 6.531, 7.568], [2.01, 1.713, 7.537], [8.984, 10.416, 8.97], [1.016, 7.918, 11.339], [0.121, 5.096, 11.179], [8.102, 3.569, 10.623], [3.814, 0.082, 8.417], [1.738, 9.137, 7.494], [0.105, 5.308, 9.59], [9.353, 0.713, 12.185], [5.984, 6.662, 10.795], [3.997, 0.231, 11.906], [5.28, 9.765, 11.862], [0.465, 4.179, 5.829], [3.65, 2.209, 5.552], [0.698, 0.938, 14.846], [7.663, 10.344, 23.456], [2.415, 3.333, 23.473], [4.218, 6.254, 16.796], [2.415, 10.338, 23.461], [4.858, 6.83, 23.522], [9.262, 6.424, 17.116], [6.287, 3.333, 21.982], [10.102, 3.337, 23.519], [7.662, 3.34, 23.449], [1.042, 10.338, 21.989], [10.104, 6.84, 23.513], [7.715, 5.354, 17.357], [7.23, 2.523, 16.777], [1.145, 0.376, 19.824], [0.648, 3.38, 19.864], [4.502, 4.775, 19.666], [2.805, 8.133, 19.354], [2.415, 6.84, 23.472], [4.858, 3.328, 23.517], [1.044, 3.339, 21.998], [0.889, 5.258, 19.113], [1.585, 3.948, 14.732], [10.428, 5.088, 21.704], [1.053, 2.451, 15.906], [2.451, 8.586, 21.51], [1.673, 8.791, 17.937], [3.832, 9.981, 19.498], [3.127, 6.073, 18.757], [7.699, 8.587, 21.504], [7.623, 4.935, 19.33], [10.426, 8.589, 21.698], [4.289, 8.077, 17.713], [2.454, 5.09, 21.516], [8.957, 8.588, 23.086], [3.707, 1.58, 23.095], [5.0, 9.998, 17.789], [9.464, 5.828, 19.192], [7.701, 5.096, 21.5], [2.933, 1.377, 19.371], [4.858, 10.33, 23.52], [5.65, 6.375, 15.47], [10.104, 10.338, 23.512], [8.954, 1.588, 23.084], [7.698, 1.589, 21.498], [4.816, 4.439, 17.57], [6.101, 6.266, 19.704], [10.426, 1.591, 21.7], [5.171, 1.581, 21.698], [4.636, 1.472, 18.025], [5.908, 10.352, 15.97], [5.176, 5.084, 21.707], [3.707, 8.58, 23.095], [6.161, 3.592, 19.884], [1.233, 9.672, 13.945], [8.954, 5.088, 23.087], [5.281, 2.807, 16.482], [6.289, 10.334, 21.987], [1.58, 1.9, 17.816], [3.337, 3.258, 19.706], [1.192, 7.039, 19.952], [2.451, 1.593, 21.51], [5.175, 8.582, 21.704], [8.866, 8.223, 17.993], [7.664, 6.839, 23.466], [8.565, 3.012, 18.746], [1.045, 6.839, 21.995], [6.293, 6.834, 21.992], [3.71, 5.081, 23.1], [10.363, 1.738, 18.979], [2.851, 5.774, 15.543], [3.066, 10.211, 16.625], [9.696, 2.386, 16.869], [2.046, 9.204, 16.71], [5.48, 4.06, 14.929], [9.119, 0.115, 18.751], [9.726, 8.845, 13.763], [5.925, 5.688, 13.22], [3.475, 1.876, 15.651], [8.277, 9.617, 18.012], [8.472, 8.086, 14.094], [7.12, 9.865, 15.668], [8.219, 10.071, 16.503], [6.839, 9.626, 18.562], [7.549, 2.183, 11.205], [1.446, 8.696, 15.628], [5.699, 5.356, 14.548], [2.482, 4.952, 14.506], [0.479, 5.368, 17.206], [7.334, 9.068, 14.571], [8.418, 2.68, 17.404], [3.252, 0.54, 15.434], [7.788, 7.472, 12.816], [3.336, 2.735, 12.364], [3.074, 10.421, 14.275]]}, "run_times": ["melt and quench of 2 cells with the learned potential PET-MAD, 64 runs (166 atoms): 1,981 to 5,864 s each on 4 vCPUs (AMD EPYC, Intel Xeon).", "r²SCAN relaxation, 127 runs (166 atoms): 99 to 917 s each on 16 vCPUs (AMD EPYC, Intel Xeon).", "HSE06 single point, 4 runs (166 atoms): 399 to 1,049 s each on 16 vCPUs (AMD EPYC, Intel Xeon)."]}